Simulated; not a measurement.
{"formula": "SiO2", "space_group": "C222_1", "property": "Seebeck coefficient against doping and temperature", "of": {"carriers": "holes"}, "method": {"name": "Boltzmann equation at a constant relaxation time, on HSE06's bands with spin–orbit coupling, as our own script fitted them to its levels and r²SCAN's", "program": "The DFT code and BoltzTraP2 26.3.1", "known_error": "In our only tests with gaps over 1 eV in r²SCAN, on three oxides and TiCoSb, whose gaps reach 2.2 eV, it fell short of all 14 measured coefficients, typically by a third. Our checks add no k-points between the lines that a note describes, so a value can occasionally be off by several times what they show, above all where many bands cross near an edge, as in a supercell."}, "notes": ["Each mass is that of one parabolic band with as many holes and the same conductivity or Seebeck coefficient.", "While one sign of carrier conducts, the coefficient depends on how the relaxation time changes with energy, and not on its length. The second set of values has scattering in proportion to the density of states, which in doped crystals missed measurements by more, nearly always falling short, and sometimes had the wrong sign.", "Doping only moves the Fermi level in the static crystal's bands, which is crude at 10²¹ per cm³. Phonon drag and polarons are left out, and whether the crystal can be so doped or so heated isn't calculated.", "The remaining notes are on the crystal's structure and ground state.", "The gap in r²SCAN is typically 20 to 30% too narrow, by our tests."], "caution": "Some of these results are doubtful; see the notes after them.", "structure": {"cell": {"a": 4.933, "b": 8.82, "c": 8.209}, "sites": [["Si", "8c", 0.0906, 0.1639, 0.4372], ["O", "4a", 0.809, 0, 0], ["O", "4b", 0, 0.1542, 0.25], ["O", "8c", 0.161, 0.2181, 0.9515]], "relaxed_in": "r²SCAN", "starting_structure": "a calculated one from the Materials Project"}, "values": {"net_doping_per_cm3": [1e+18, 1e+19, 1e+20, 1e+21], "seebeck_coefficient_microvolt_per_K": {"300 K": [695, 497, 299, 110], "600 K": [769, 571, 373, 182], "900 K": [814, 616, 418, 223]}, "seebeck_coefficient_with_scattering_by_density_of_states_microvolt_per_K": {"300 K": [682, 483, 284, 83], "600 K": [734, 535, 337, 140], "900 K": [774, 576, 378, 182]}, "seebeck_coefficient_by_axis_microvolt_per_K": {"a": {"300 K": [686, 488, 289, 88], "600 K": [738, 540, 341, 144], "900 K": [785, 587, 389, 196]}, "b": {"300 K": [null, null, null, null], "600 K": [null, null, null, 384], "900 K": [988, 790, 590, 381]}, "c": {"300 K": [699, 501, 303, 117], "600 K": [777, 579, 381, 190], "900 K": [816, 617, 419, 223]}}, "conductivity_over_relaxation_time_1e18_per_ohm_m_s": {"300 K": [0.011, 0.11, 1.0, 9.7], "600 K": [0.0089, 0.089, 0.88, 8.2], "900 K": [0.0074, 0.074, 0.74, 6.9]}, "conductivity_over_relaxation_time_by_axis_1e18_per_ohm_m_s": {"a": {"300 K": [0.01, 0.1, 0.99, 8.7], "600 K": [0.0072, 0.072, 0.7, 6.0], "900 K": [0.0052, 0.052, 0.51, 4.5]}, "b": {"300 K": [null, null, null, null], "600 K": [null, null, null, 0.45], "900 K": [0.0007, 0.007, 0.071, 0.82]}, "c": {"300 K": [0.022, 0.22, 2.1, 20], "600 K": [0.019, 0.19, 1.9, 18], "900 K": [0.016, 0.16, 1.6, 16]}}, "fermi_level_below_the_valence_band_top_eV": {"300 K": [-0.16, -0.1, -0.04, 0.05], "600 K": [-0.36, -0.24, -0.12, 0.02], "900 K": [-0.58, -0.4, -0.22, -0.03]}, "conductivity_mass_in_electron_masses": {"300 K": [2.7, 2.7, 2.7, 2.9], "600 K": [3.2, 3.2, 3.2, 3.5], "900 K": [3.8, 3.8, 3.8, 4.1]}, "seebeck_mass_in_electron_masses": {"300 K": [4.8, 4.8, 4.7, 4.0], "600 K": [4.2, 4.2, 4.2, 4.1], "900 K": [4.0, 4.0, 4.0, 3.9]}, "highest_power_factor_over_relaxation_time_1e10_W_per_m_K2_s": {"300 K": 14, "600 K": 27, "900 K": 35}, "doping_at_that_power_factor_per_cm3": {"300 K": 5e+20, "600 K": 1e+21, "900 K": 1e+21}, "seebeck_coefficient_at_that_power_factor_microvolt_per_K": {"300 K": 169, "600 K": 182, "900 K": 223}, "gap_of_these_bands_eV": 7.49}, "ground_state": {"method": "r²SCAN", "program": "dft", "energy_above_hull_meV_per_atom": 9, "magnetic_order": "none"}, "notes_on_the_results": {"notes": ["The bands are r²SCAN's, corrected by a fit to HSE06's own levels at 63 k-points. Near the edges the fit misses a point that is left out of it by about 1 meV, on average.", "The bands have a gap of 7.49 eV, against a gap of 6.33 eV in r²SCAN with spin–orbit coupling.", "Within 0.3 eV of their top, the valence bands have maxima at the zone-boundary point k = (0, 1, 0) (one valley) and at Γ (one valley, 0.15 eV lower). Here k is in the reciprocal axes of the conventional cell. Valleys with a barrier of under 15 meV between them count as one. Where two bands cross, the interpolation can make the crossing look like a valley.", "The sums count the calculated bands' states within 1.2 eV of the band edges, with BoltzTraP2's limit on the Fermi function's argument (fd._FD_XMAX) set to 60. For the second set, our script finds the mean squared velocity at each energy in bins of 0.005 meV, on up to eight randomly shifted k-meshes.", "BoltzTraP2 interpolated the bands from 916 k-points that symmetry leaves distinct, and misses further points near the edges by about 1 meV. The crystal's lattice planes lie up to 8.2 Å apart, so each k-point near a band edge was put on a line of 16 across the zone, at right angles to those planes. As a check, the sums were repeated with lines of half as many, and with a Fourier series that is smoother from one line to the next, each time with other random shifts. That changes the given tables of Seebeck coefficients and conductivities by 3% or less, with a coefficient's size taken as at least 86 μV/K and at most 500. The values along an axis are null wherever it conducts under 2% as well as the best, since the fit's errors of a few meV can exceed the bands' own dispersion along it.", "The values without an axis are for grains of all orientations side by side. It can conduct under 5% as well along b as it does at best, so the coefficient there is of little use.", "The highest power factor is sought among the dopings of 10¹⁷ to 10²¹ per cm³ that give the coefficient the carriers' own sign, and leave the Fermi level within 0.5 eV of the gap. At 600 and 900 K it is still rising at one of those limits.", "The remaining notes are on the crystal's structure and ground state.", "The crystal's relaxation began in space group P2_1 with 12 atoms in the primitive cell, and ended within 0.03 Å of the higher symmetry of space group C222_1.", "The crystal lies 9 meV per atom above another structure of this formula, a measured one (COD 9005017) in space group P3_221."]}, "run_times": {"this_property": ["r²SCAN+SOC single point with band energies, 6 runs (12 atoms, 48 k-points): from 8 s (bands at 5 k-points) to 24 s (bands at 111 k-points) on 16 vCPUs (AMD EPYC), summing to 89 s.", "Gaussian-process model of a hybrid's correction to the bands, 3 runs: 2 to 4 s each on 4 vCPUs (AMD EPYC), summing to 9 s.", "HSE06+SOC single point with band energies, 2 runs (12 atoms, 32 k-points, light settings): 68 s (bands at 20 k-points) and 1.7 min (bands at 27 k-points) on 16 vCPUs (AMD EPYC).", "r²SCAN+SOC single point with band energies, 3 runs (12 atoms, 48 k-points): from 26 s (bands at 210 k-points) to 2.2 min (bands at 211 k-points) on 16 vCPUs (Intel Xeon), summing to 3.4 min.", "BoltzTraP2, band interpolation and Boltzmann transport, 3 runs (12 atoms, 16 bands): from 41 s (480 irreducible k-points) to 53 s (916 irreducible k-points) on 4 vCPUs (AMD EPYC), summing to 2.4 min.", "BoltzTraP2, band interpolation and search for valleys (12 atoms, 16 bands, 290 irreducible k-points): 6 s on 4 vCPUs (AMD EPYC).", "Together these used 2.2 vCPU-hours."]}}